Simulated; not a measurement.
{"formula": "ZnS", "space_group": "F-43m", "property": "the electronic and static permittivities, Born charges and optical vibrations at Γ", "method": {"name": "the dielectric response, starting from the crystal as relaxed in HSE06", "program": "our DFT code", "run_in": "HSE06", "as_run": ["Our DFT code calculated the response to a field and the vibrations at Γ by perturbation theory in HSE06, for the relaxed crystal."], "by_quantity": ["birefringence: HSE06, of the electrons alone, at long wavelengths; in size", "refractive index: HSE06, of the electrons alone, at long wavelengths"], "in_general": "Perturbation theory gives the electronic permittivity and, except in most magnets, the Born charges. Where it can't take the ground state's functional, another stands in. Harmonic vibrations give the ions' part. Against measurements, r²SCAN's electronic permittivity was typically 5% off (HSE06's 2%), at worst 31% high or 66% low, and the top frequency 3%. Across 120 crystals, r²SCAN's static permittivity was typically 4% off below 20, and 21% above. Our DFT code gives the electrons' response and force constants. A repeat uses VASP. Our own scripts take slopes where runs give only forces or Berry phases, impose symmetry and sum rules, find the modes, and apply Gonze and Lee's formulas."}, "notes": ["Our DFT code calculated the response to a field and the vibrations at Γ by perturbation theory in HSE06, for the relaxed crystal."], "structure": {"cell": {"a": 5.426}, "sites": [["Zn", "4a", 0, 0, 0], ["S", "4c", 0.25, 0.25, 0.25]], "relaxed_in": "HSE06", "starting_structure": "a measured one from the Crystallography Open Database"}, "values": {"electronic_permittivity": 5.13, "static_permittivity": 8.3, "refractive_index": 2.265, "birefringence": 0, "lowest_optical_vibration_at_Γ_in_cm⁻¹": 271, "highest_vibration_at_Γ_without_the_longitudinal_shift_in_cm⁻¹": 271, "highest_vibration_at_Γ_with_the_longitudinal_shift_in_cm⁻¹": 345}, "notes_on_the_results": {"notes": ["Electronic permittivity ε∞, with the ions held: 5.13. Well below the gap and above the vibrations, the mean gives a refractive index of 2.265.", "Born charges in e, as means over directions: Zn +2.03, S −2.03.", "Static permittivity, with the ions free and the cell held: 8.35. The ions' part comes from the vibration at 271 cm⁻¹, whose kinetic energy is 67% S and 33% Zn.", "Optical vibrations at Γ, without the longitudinal shift, in cm⁻¹: 271* (×3). Those marked * are infrared-active. With the field that a long polar wave brings, the highest frequency in any direction is 345 cm⁻¹."]}, "run_times": {"this_calculation": ["Our DFT code, HSE06 DFPT Γ-point phonons with their ground state (2 atoms, 7×7×7 k-mesh): 26 s on 16 vCPUs (Intel Xeon).", "Our DFT code, HSE06 single point (2 atoms, 5×5×5 k-mesh): 3 s on 16 vCPUs (Intel Xeon).", "Our DFT code, HSE06 DFPT permittivity and Born charges with their ground state (2 atoms, 5×5×5 k-mesh, 6×6×6 k-mesh for the field's response in a reduced basis, 3×3×3 k-mesh for the exact exchange in that response): 52 s on 16 vCPUs (Intel Xeon).", "Together these used 22 vCPU-minutes."]}}